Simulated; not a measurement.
{"formula": "CaAu2Al4", "space_group": "Pnma", "property": "Mössbauer parameters", "of": {"nucleus": "197Au"}, "method": {"name": "r²SCAN", "program": "dft", "known_error": "Those of linear gold(I) were 11 to 38% too small, and those of square-planar gold(III) up to 1.9 mm/s off, most of all where the measured one is near zero."}, "notes": ["Spin–orbit coupling is left out, which can move the gradients at and beside Au. In our tests it moved some heavy elements' by next to nothing, and Bi's in Bi₂Se₃ by over half.", "Where the asymmetry is near 1, the signs and Vzz's axis say little.", "The line was fitted to shifts from −1.47 to +2.45 mm/s, so one outside that range may be further off."], "caution": "Some of these results are doubtful; see the notes after them.", "values": {"sites": {"Au1": {"isomer_shift_mm_per_s": null, "quadrupole_splitting_mm_per_s": -1.09, "Vzz_1e21_V_per_m2": -9.23, "asymmetry": 0.85, "Vzz_axis": "along b"}, "Au2": {"isomer_shift_mm_per_s": null, "quadrupole_splitting_mm_per_s": -0.33}}}, "structure": {"cell": {"a": 17.084, "b": 4.308, "c": 7.028}, "sites": [["Ca", "4c", 0.1426, 0.25, 0.0294], ["Au", "4c", 0.215, 0.25, 0.5464], ["Au", "4c", 0.4629, 0.25, 0.7507], ["Al", "4c", 0.0634, 0.25, 0.4701], ["Al", "4c", 0.3104, 0.25, 0.2443], ["Al", "4c", 0.3142, 0.25, 0.8456], ["Al", "4c", 0.4648, 0.25, 0.3663]], "relaxed_in": "r²SCAN", "starting_structure": "a calculated one from the Alexandria database"}, "ground_state": {"method": "r²SCAN", "program": "dft", "energy_above_hull_meV_per_atom": 22, "magnetic_order": "none"}, "notes_on_the_results": {"notes": ["The parameters are for atoms at rest. Velocities are for the γ ray of 77.3 keV. The splitting has the sign of eQVzz, for the ground level's tabulated quadrupole moment Q of +547 mb (Stone, IAEA, INDC(NDS)-0833, 2021). A site's number counts its element's sites in the structure's order.", "At Au1 the isomer shift comes out as +4.90 mm/s.", "At Au1, a coarser mesh of k-points changes the quadrupole splitting by 0.13 mm/s.", "At Au2 the isomer shift comes out as +4.92 mm/s.", "At Au2, a coarser mesh of k-points changes the quadrupole splitting by 0.11 mm/s.", "So its gradient, in 10²¹ V/m², isn't given as a value: Vzz = −2.80 along b and η = 0.88.", "By Löwdin's projections in the DFT code, Au1's d orbitals hold 9.51 electrons, and dxy + dx²−y² − (dxz + dyz)/2 − dz² is +0.03, with z along the axis of Vzz; Au2's d orbitals hold 9.51 electrons, and dxy + dx²−y² − (dxz + dyz)/2 − dz² is +0.03, with z along the axis of Vzz. These counts move charge from anions to cations, so they compare only between sites with like neighbours, and to about 0.03 electron. A positive imbalance makes Vzz more positive, but uneven p orbitals, which aren't counted, often outweigh it.", "The isomer shift is against a source in Pt, from the density at the nucleus by a straight line that is fitted to the measured shifts of 12 sites. It misses those by nearly a fifth of their range, so the shift isn't given as a value."]}, "run_times": {"this_property": ["r²SCAN single point with electric field gradients (28 atoms, 192 k-points): 3.0 min on 4 vCPUs (Intel Xeon).", "r²SCAN single point with electric field gradients on a coarser k-mesh as a check (28 atoms, 100 k-points): 75 s on 4 vCPUs (Intel Xeon).", "r²SCAN single point (28 atoms, 160 k-points): 23 s on 16 vCPUs (AMD EPYC).", "Together these used 23 vCPU-minutes."]}}